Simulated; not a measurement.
{"material": "amorphous Si₄₇Al₃₅Zr₁₈ oxide", "family": "silicate glasses and oxynitrides", "design": {"base": "Si", "second": "Al", "second_percent": 35, "third": "Zr", "third_percent": 18, "fourth": null, "fourth_percent": 0, "nitrogen": 0}, "nominal_atomic_percent": {"Al": 12.39, "O": 64.6, "Si": 16.64, "Zr": 6.37}, "method": "One cell of this glass, which learned potentials quenched from the melt and DFT then relaxed. One cell's values scatter about the glass's. Springs kept the hot anions from pairing. So fast a quench leaves more disorder than a real glass has, and the composition may really crystallise or unmix. VASP then calculated the cells in r²SCAN+rVV10 at one k-point, without spin. A cell counts as relaxed if no force is over 0.15 eV/Å. A learned potential proposes how the ions follow a strain or a field, and directions in which it slides are pinned. That can leave one cell's modulus a fifth too high. The moduli are Voigt's averages, an upper bound. Neighbours are counted within 1.32 times the cation's usual distance to its three nearest anions, and their means are over the cations. The mean bond length averages each kind of bond's median. The formation energy is from the elements' crystals and molecules, whose runs had their own cutoff and k-meshes, with no correction. The electrons' responses are plain r²SCAN's. The spectrum is of independent electrons on a finer mesh, with the empty bands raised by HSE06's shift. Tauc's line is fitted where α is 30,000 to 200,000 per cm, and no gap is given where it ends well below the cells' lowest transitions. The index is at 633 nm, from ε∞ in a finite field, with that spectrum's dispersion.", "check_against_measurements": {"summary": "Against measurements on dense films and bulk glasses of oxides and oxynitrides, this method's mean error, and its root-mean-square error in a change, were: density 1% low and 5% (45 cases); Young's modulus 18% low and 21% (29 cases); index 1% high and 3% (34 cases); dielectric constant κ 3% low and 37% (76 cases); Tauc gap 13% low and 23% (31 cases, and 1 with no value). Over amorphous materials of all sorts, they were 1% high and 2% for 50 bond lengths, and 1% high and 13% for 53 coordination numbers. No formation energy or thermal conductivity was compared.", "properties": {"density": {"bar": "met", "least_change_taken_as_resolved": "12%"}, "Young's modulus": {"bar": "missed, with an error in a change of 21% (23% among films), against a bar of 11% and 64% for predicting no change", "least_change_taken_as_resolved": "26%"}, "refractive index": {"bar": "missed, with an error in a change of 4.1% among films, against a bar of 3.5% and 19% for predicting no change", "least_change_taken_as_resolved": "7%"}, "dielectric constant κ": {"bar": "missed, with an error in a change of 37% (45% among films), against a bar of 15% and 90% for predicting no change", "least_change_taken_as_resolved": "45%"}, "Tauc gap": {"bar": "missed, with an error in a change of 23%, against a bar of 9% and 39% for predicting no change", "least_change_taken_as_resolved": "26%"}, "mean bond length": {"bar": "missed, with an error in a change of 2.7% among films, against a bar of 2% and 22% for predicting no change", "least_change_taken_as_resolved": "4%"}, "mean coordination number": {"bar": "missed, with an error in a change of 13% (15% among films), against a bar of 10% and 69% for predicting no change", "least_change_taken_as_resolved": "17%"}}}, "atoms_in_the_cell": {"Al": 12, "O": 62, "Si": 16, "Zr": 6}, "density_g_per_cm3": 3.104, "youngs_modulus_gpa": 86.088, "mean_coordination": 4.5, "mean_bond_length_angstrom": 1.812, "formation_energy_ev_per_atom": -3.122, "static_dielectric_constant": 7.67, "refractive_index": 1.661, "tauc_gap_ev": 5.739, "bulk_modulus_gpa": 64.333, "shear_modulus_gpa": 33.708, "electronic_dielectric_constant": 2.712, "hse06_gap_between_levels_at_gamma_ev": 5.805, "failures": [], "structure_from_the_learned_potential": {"cubic_cell_side_angstrom": 10.757, "positions_angstrom": {"Al": [[0.655, 6.449, 4.51], [0.854, 2.348, 1.696], [1.383, 3.43, 4.165], [1.0, 0.734, 10.403], [4.812, 3.22, 0.505], [8.95, 5.376, 8.097], [2.116, 4.974, 1.12], [0.256, 3.945, 9.545], [10.052, 0.642, 3.599], [5.83, 10.227, 7.236], [1.789, 0.641, 5.387], [5.852, 1.816, 3.017]], "O": [[1.473, 6.134, 6.313], [2.286, 6.396, 8.988], [4.6, 7.673, 2.62], [8.838, 6.91, 7.042], [3.335, 4.305, 6.797], [8.715, 3.053, 4.199], [1.673, 3.756, 2.299], [4.636, 7.441, 9.903], [10.224, 10.681, 10.476], [6.057, 10.668, 5.605], [9.118, 1.3, 7.026], [8.455, 8.421, 10.185], [5.344, 2.793, 4.39], [0.423, 7.978, 7.752], [3.405, 1.826, 7.747], [3.565, 4.456, 0.342], [9.06, 6.361, 1.035], [8.461, 8.958, 1.875], [0.574, 2.477, 10.687], [0.089, 10.112, 2.777], [8.834, 4.16, 6.704], [6.428, 0.185, 3.033], [6.562, 8.592, 7.504], [6.589, 0.791, 8.199], [8.365, 5.669, 4.606], [5.104, 1.729, 10.41], [10.691, 5.576, 8.51], [2.407, 7.039, 4.121], [2.433, 0.237, 3.84], [0.265, 6.128, 2.754], [8.518, 0.099, 4.63], [9.237, 3.834, 9.251], [9.54, 3.932, 1.869], [2.344, 8.989, 2.147], [1.816, 2.434, 5.713], [9.094, 1.324, 2.177], [0.035, 0.33, 5.281], [5.565, 6.096, 5.469], [6.479, 10.079, 10.411], [6.576, 3.512, 8.316], [7.773, 1.457, 10.231], [4.424, 10.168, 8.243], [9.237, 9.453, 6.8], [2.765, 6.536, 1.496], [3.85, 7.275, 7.204], [0.404, 2.07, 3.414], [4.765, 5.31, 8.635], [3.072, 4.259, 4.211], [0.514, 5.076, 0.324], [6.031, 4.494, 0.012], [2.109, 0.13, 9.312], [6.671, 7.246, 0.742], [7.015, 2.806, 2.138], [10.414, 7.743, 5.136], [7.336, 5.966, 8.888], [7.134, 8.602, 4.409], [4.399, 2.588, 2.162], [1.693, 0.752, 1.341], [5.085, 5.001, 2.718], [1.295, 3.34, 8.253], [0.06, 4.582, 4.786], [2.322, 10.478, 6.7]], "Si": [[1.661, 10.371, 2.576], [6.266, 0.833, 9.808], [6.939, 10.2, 4.364], [4.425, 3.728, 3.46], [2.996, 7.636, 2.696], [2.462, 3.021, 7.199], [3.865, 6.655, 8.679], [8.534, 2.86, 2.568], [1.107, 6.507, 7.865], [9.997, 8.03, 6.654], [10.211, 5.412, 1.586], [9.407, 0.095, 6.066], [8.228, 7.708, 0.905], [3.052, 0.236, 8.034], [9.165, 4.354, 5.107], [6.191, 4.806, 9.17]], "Zr": [[8.175, 2.406, 8.342], [6.556, 8.195, 9.445], [4.923, 6.243, 1.195], [3.586, 5.923, 5.724], [8.593, 10.554, 0.625], [7.226, 7.029, 5.562]]}}, "structure_relaxed_by_dft": {"cubic_cell_side_angstrom": 10.735, "positions_angstrom": {"Al": [[0.647, 6.445, 4.515], [0.849, 2.345, 1.7], [1.378, 3.423, 4.166], [0.997, 0.736, 10.375], [4.807, 3.208, 0.508], [8.928, 5.364, 8.093], [2.117, 4.962, 1.113], [0.244, 3.936, 9.535], [10.035, 0.629, 3.584], [5.834, 10.195, 7.198], [1.789, 0.633, 5.375], [5.841, 1.803, 3.009]], "O": [[1.455, 6.131, 6.31], [2.275, 6.376, 8.987], [4.608, 7.661, 2.622], [8.829, 6.889, 7.042], [3.308, 4.309, 6.802], [8.681, 3.046, 4.195], [1.67, 3.754, 2.298], [4.621, 7.436, 9.901], [10.201, 10.664, 10.428], [6.046, 10.643, 5.569], [9.117, 1.32, 6.988], [8.439, 8.398, 10.152], [5.347, 2.776, 4.391], [0.416, 7.976, 7.761], [3.406, 1.819, 7.718], [3.567, 4.448, 0.338], [9.04, 6.353, 1.04], [8.428, 8.959, 1.87], [0.563, 2.477, 10.674], [0.1, 10.085, 2.756], [8.817, 4.151, 6.702], [6.42, 0.174, 2.994], [6.55, 8.548, 7.454], [6.604, 0.767, 8.167], [8.338, 5.665, 4.607], [5.084, 1.728, 10.37], [10.663, 5.557, 8.509], [2.402, 7.03, 4.122], [2.444, 0.238, 3.829], [0.265, 6.12, 2.766], [8.503, 0.091, 4.605], [9.2, 3.827, 9.252], [9.526, 3.926, 1.869], [2.361, 8.974, 2.126], [1.805, 2.423, 5.705], [9.087, 1.322, 2.165], [0.042, 0.305, 5.264], [5.545, 6.069, 5.467], [6.469, 10.055, 10.384], [6.539, 3.503, 8.273], [7.747, 1.473, 10.209], [4.438, 10.145, 8.222], [9.193, 9.44, 6.796], [2.769, 6.515, 1.509], [3.838, 7.286, 7.202], [0.402, 2.063, 3.415], [4.754, 5.316, 8.624], [3.068, 4.245, 4.215], [0.516, 5.073, 0.325], [6.028, 4.475, 0.012], [2.122, 0.134, 9.297], [6.656, 7.236, 0.729], [6.998, 2.79, 2.119], [10.39, 7.746, 5.136], [7.32, 5.953, 8.867], [7.116, 8.568, 4.376], [4.388, 2.579, 2.165], [1.692, 0.759, 1.332], [5.09, 4.984, 2.718], [1.275, 3.313, 8.245], [0.055, 4.572, 4.788], [2.327, 10.438, 6.683]], "Si": [[1.673, 10.353, 2.56], [6.25, 0.829, 9.775], [6.929, 10.165, 4.329], [4.424, 3.718, 3.468], [3.002, 7.625, 2.7], [2.445, 3.012, 7.187], [3.849, 6.656, 8.675], [8.516, 2.854, 2.562], [1.095, 6.499, 7.867], [9.97, 8.023, 6.656], [10.194, 5.409, 1.591], [9.386, 0.095, 6.046], [8.212, 7.701, 0.905], [3.059, 0.229, 8.013], [9.14, 4.35, 5.103], [6.175, 4.792, 9.148]], "Zr": [[8.15, 2.414, 8.301], [6.541, 8.174, 9.414], [4.922, 6.225, 1.195], [3.569, 5.923, 5.721], [8.57, 10.548, 0.612], [7.197, 7.027, 5.578]]}}, "run_times": ["melt and quench on the learned potential PET-MAD-S 1.6 (with VASP's single points, to correct its pressure), 6 runs (96 to 99 atoms): 3,388 to 10,844 s each on 4 vCPUs (AMD EPYC, Intel Xeon).", "r²SCAN+rVV10 relaxation in VASP, 6 runs (96 to 99 atoms): 220 to 508 s each on 16 vCPUs (AMD EPYC).", "r²SCAN response to a field in VASP, 4 runs (96 to 99 atoms): 1,284 to 1,546 s each on 16 vCPUs (AMD EPYC).", "r²SCAN response to a field in VASP (again, by damped steps, as the Born charges had missed their sum rule) (99 atoms): 1,383 s on 16 vCPUs (Intel Xeon).", "r²SCAN+rVV10 force constants in VASP, 4 runs (96 to 99 atoms): 355 to 694 s each on 16 vCPUs (Intel Xeon).", "r²SCAN+rVV10 elastic constants in VASP, 6 runs (96 to 99 atoms): 525 to 1,029 s each on 16 vCPUs (AMD EPYC, Intel Xeon).", "HSE06 levels in VASP, 4 runs (96 to 99 atoms): 134 to 406 s each on 16 vCPUs (AMD EPYC).", "r²SCAN optical spectrum in VASP, 4 runs (96 to 99 atoms): 478 to 665 s each on 16 vCPUs (AMD EPYC, Intel Xeon)."]}